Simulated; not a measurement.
{"formula": "Hf4Cr2In5", "space_group": "P2/m", "property": "magnetic ordering temperature, exchange couplings and magnons", "method": {"name": "r²SCAN linear response, with a classical Monte Carlo", "program": "The DFT code and UppASD 6.0.2"}, "notes": ["These values belong to the calculated collinear order, which may well not be the real one, and another order would have others.", "The spins are turned slightly, with all the electrons free to relax, and the energy is mapped on E = −Σ J e·e over pairs of unit vectors, so a positive J favours parallel spins.", "The model leaves out anisotropy, which can hold a collinear order against a small gain.", "The Curie–Weiss temperature is much rougher than an ordering temperature, and can have the wrong sign where couplings compete.", "A coupling's neighbours are the number of such pairs that an atom of its first site has, on average.", "An element's sites are numbered as they come in the structure.", "The values leave out spin–orbit coupling.", "The remaining notes are on the crystal's structure and ground state.", "r²SCAN puts the magnetic metals Cr, Fe and Co too low in energy beside many of their compounds, so one that has been made can seem unstable, most of all where that element is among its competing phases.", "r²SCAN can give a metal moments that are too large, or that the real one lacks, and can choose the wrong order."], "caution": "Some of these results are doubtful; see the notes after them.", "structure": {"cell": {"a": 7.624, "b": 3.202, "c": 9.419, "beta": 94.31}, "sites": [["Hf", "2m", 0.2788, 0, 0.5633], ["Hf", "2m", 0.3142, 0, 0.1388], ["Cr", "2n", 0.425, 0.5, 0.3634], ["In", "1b", 0, 0.5, 0], ["In", "2n", 0.0477, 0.5, 0.3264], ["In", "2n", 0.3425, 0.5, 0.8562]], "relaxed_in": "r²SCAN", "starting_structure": "a calculated one from the Alexandria database"}, "values": {"curie_temperature_K": null, "mean_field_temperature_K": null, "curie_weiss_temperature_K": 589, "model_keeps_the_order": false, "magnon_bandwidth_meV": null, "mean_spins_with_what_they_induce_μB": {"Cr": 2.48}, "chief_couplings": [{"pair": "Cr–Cr", "distance_Å": 2.74, "neighbours": 1, "J_meV": 115.2}, {"pair": "Cr–Cr", "distance_Å": 3.2, "neighbours": 2, "J_meV": 5.3}, {"pair": "Cr–Cr", "distance_Å": 4.21, "neighbours": 2, "J_meV": 17.1}, {"pair": "Cr–Cr", "distance_Å": 6.4, "neighbours": 2, "J_meV": -11.0}, {"pair": "Cr–Cr", "distance_Å": 7.02, "neighbours": 1, "J_meV": 6.5}, {"pair": "Cr–Cr", "distance_Å": 7.15, "neighbours": 1, "J_meV": 6.3}]}, "ground_state": {"method": "r²SCAN", "program": "dft", "energy_above_hull_meV_per_atom": 88, "magnetic_order": "ferromagnetic", "kind_of_order_is_decided_in_this_method": null}, "notes_on_the_results": {"notes": ["In this calculation it is a metal. The moment on Hf2 (0.13 μB) counts as induced, and not as a spin. Induced moments are by Hirshfeld's partitioning.", "All of one atom's couplings add up to: Cr +152 meV. The model fades them out between 12 and 24 Å, and each sum is of the faded ones, though the chief couplings are given whole.", "Cooled in UppASD, the model ends in a spiral with a period of about 19 Å, 11 meV per spin below this order. That gain is 12.6% of the cooled state's energy. In that state the Cr–Cr pairs at 4.21 Å that are parallel in this order have a mean cosine of +0.50, and the Cr–Cr pairs at 6.40 Å that are parallel in this order have a mean cosine of −0.50.", "In a classical Monte Carlo (UppASD) the cooled state orders at 248 K, against 674 K in mean field. Since that state isn't the collinear order that was calculated, neither of its temperatures is given as a value. Couplings from small turns may not hold so far from the calculated order, so they suggest only that turning some spins would lower it.", "The response is on a k-mesh of 400 points, with a smearing of 0.1 eV.", "A metal's distant couplings converge slowly. In our test on 142 metals of up to 16 atoms, by the force theorem, a k-mesh 1.5 times as fine, with the couplings faded out by 36 Å, changed the mean-field temperature by a median 1%. It changed those stiffnesses and magnon speeds that we would give as values by a median 3%, and one in ten by over 14%, and it reversed the order's stability against small turns in 9 of the metals.", "The remaining notes are on the crystal's structure and ground state.", "Whether the kind of order is decided isn't given, since it didn't pass our checks."]}, "run_times": {"this_property": ["r²SCAN single point (11 atoms, 72 k-points, spin-polarised, light settings): 39 s on 4 vCPUs (Intel Xeon).", "r²SCAN single point with exchange couplings (11 atoms, 400 k-points, spin-polarised): 10 min on 16 vCPUs (Intel Xeon).", "UppASD, classical Heisenberg Monte Carlo temperature scan with the model's ground state (2 spins and 500 couplings per cell, supercells of some thousands of spins): 7.0 min on 2 vCPUs (AMD EPYC).", "Together these used 2.9 vCPU-hours."]}}